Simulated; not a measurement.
{"formula": "Ni6GeSb", "space_group": "Pmm2", "property": "orbital make-up of the electronic states", "method": {"name": "r²SCAN, with Löwdin's projections of the states", "program": "our DFT code", "known_error": "In our tests on 61 crystals, our DFT code and VASP agreed within 0.05 eV on a centre and 1 point on a share nine times in ten, but another choice of orbitals often changes a share by 10 to 60% of itself, and typically moves a centre by 0.1 eV, or by 0.3 for an early metal's d and 0.7 for a metal's p."}, "notes": ["Our DFT code projects the states on free atoms' orbitals, made orthogonal by Löwdin's method, and our own script averages over energy, so counts and shares are approximate.", "A shell's centre is the mean energy of the middle 80% of its filled states, over all its element's atoms, and its marks are the means around their 10% and 90% points. Its count includes its share of the bonds, so a formally empty shell has one too.", "Energies are from the Fermi level, and states are counted down to −12 eV, or −17 for Ge 4s, Ge 4p, Sb 5s and Sb 5p. A shell may have gaps between its marks, so its centre is a mean and needn't be a level. Weight in a distant band can pull a mark far out, and the centre too.", "Densities of states are of both spins, and are converged to about 5%, except beside narrow peaks and in dips. Those at the Fermi level are averaged over about 0.1 eV, so beside a steep edge they take in its tail.", "The rest of the states lies in shells that aren't named, such as most elements' outer s, or in no orbital, as between the atoms. Most metals' empty p shells aren't projected on, so their neighbours' counts and shares take in part of that weight.", "These states are calculated without spin–orbit coupling, which would split Sb 5p."], "caution": "The crystal's structure or ground state is in some doubt; see the notes after the results.", "structure": {"cell": {"a": 4.151, "b": 5.188, "c": 4.381}, "sites": [["Ni", "1a", 0, 0, 0], ["Ni", "1d", 0.5, 0.5, 0.3651], ["Ni", "2g", 0, 0.2597, 0.5149], ["Ni", "2h", 0.5, 0.2587, 0.867], ["Ge", "1b", 0, 0.5, 0.0067], ["Sb", "1c", 0.5, 0, 0.3715]], "relaxed_in": "r²SCAN", "starting_structure": "a calculated one, made by putting other elements into a structure from the Materials Project or the Crystallography Open Database and relaxing it with the learned potential PET-OMat"}, "values": {"filled_shells": {"Ni 3d": {"electrons_per_atom": 8.9, "centre_eV": -1.96, "lower_mark_eV": -3.9, "upper_mark_eV": -0.6}, "Ge 4s": {"electrons_per_atom": 1.5, "centre_eV": -10.03, "lower_mark_eV": -11.2, "upper_mark_eV": -5.5}, "Ge 4p": {"electrons_per_atom": 3.2, "centre_eV": -4.73, "lower_mark_eV": -7.1, "upper_mark_eV": -1.9}, "Sb 5s": {"electrons_per_atom": 1.5, "centre_eV": -11.37, "lower_mark_eV": -12.7, "upper_mark_eV": -6.3}, "Sb 5p": {"electrons_per_atom": 3.6, "centre_eV": -5.49, "lower_mark_eV": -7.3, "upper_mark_eV": -2.4}}, "states_at_the_fermi_level_per_eV_per_atom": 0.63, "mean_states_per_eV_per_atom_in_ranges_from_the_fermi_level": {"−1.5 to 0 eV": 1.86, "−0.3 to 0 eV": 0.67, "0 to 0.3 eV": 0.62, "0 to 1.5 eV": 0.44}, "shares_at_the_fermi_level_percent": {"Ni 3d": 80, "Ge 4p": 6, "Sb 5p": 6, "Sb 5s": 1, "Ge 4s": 1, "the rest": 7}, "states_at_the_fermi_level_per_eV_per_atom_of_its_element": {"Ni 3d": 0.67, "Ge 4s": 0.053, "Ge 4p": 0.29, "Sb 5s": 0.054, "Sb 5p": 0.28}}, "ground_state": {"method": "r²SCAN", "program": "our DFT code", "energy_above_hull_meV_per_atom": 48, "magnetic_order": "none"}, "notes_on_the_results": {"notes": ["Within 1.5 eV of the Fermi level the density of states, per eV and atom and averaged over about 0.1 eV, is highest (3.02) at −1.10 eV. It stays above half of that from −2.53 to −0.38 eV, which reaches beyond those 1.5 eV. Within 1.5 eV of the Fermi level it is lowest (0.28) at +1.45 eV.", "The remaining notes are on the crystal's structure and ground state.", "Another structure of this formula, one from Alexandria in space group P4/mmm, lies 24 meV per atom below the crystal."]}, "run_times": {"this_property": ["Our DFT code, r²SCAN single point with density of states (8 atoms, 504 k-points, 3,120-point k-mesh for the density of states): 2.8 min on 16 vCPUs (Intel Xeon)."]}}